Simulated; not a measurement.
{"formula": "AgBS2", "space_group": "P2_1", "property": "relaxed structure and formation energy", "method": {"name": "r²SCAN", "program": "dft", "known_error": "On compounds other than oxides and halides in our tests, it missed measured formation enthalpies by 0.06 eV per atom and volumes by 1.6% on average. Its competing phases and elements may have used one too. Put on one zero, their energies agreed within 0.13 meV per atom in nine of ten, but about one magnetic run in fifty ended in another state."}, "notes": ["A learned potential took the relaxation's first steps, and DFT finished it. No distortion of lower symmetry was looked for, except any that an order of spins or orbitals brings, so the crystal may be unstable against one.", "The hull is built from a list of measured and predicted phases of these elements, in the same method. Most of those were relaxed by a learned potential and then loosely by DFT, which in a few left the potential's cell as it was.", "In our tests the cohesive energies of 22 transition metals missed by 0.4 eV per atom on average, and a compound carries its elements' errors in proportion.", "A label such as S1 counts that element's sites, in the structure's order.", "The formation energy is relative to fcc Ag, α-rhombohedral B and orthorhombic S₈.", "r²SCAN puts Cu's and Ag's filled d levels too high, so such a compound's gap is typically 0.6 to 1.1 eV too narrow, and can close."], "structure": {"cell": {"a": 4.269, "b": 4.854, "c": 7.511, "beta": 100.23}, "sites": [["Ag", "2a", 0.1778, 0, 0.1153], ["B", "2a", 0.102, 0.1016, 0.6133], ["S", "2a", 0.1599, 0.2962, 0.407], ["S", "2a", 0.2931, 0.2141, 0.8305]], "relaxed_in": "r²SCAN", "before_relaxation": {"source": "a calculated one from the Alexandria database", "space_group": "P2_1", "cell": {"a": 4.366, "b": 4.92, "c": 7.495, "beta": 99.73}, "sites": [["Ag", "2a", 0.1957, 0, 0.1215], ["B", "2a", 0.096, 0.1175, 0.6137], ["S", "2a", 0.1528, 0.3107, 0.4068], ["S", "2a", 0.2806, 0.2295, 0.8319]]}}, "values": {"formation_energy_eV_per_atom": -0.3, "energy_above_hull_meV_per_atom": 72, "cohesive_energy_eV_per_atom": 4.04, "band_gap_eV": 1.9, "gap_is_direct": false, "least_direct_gap_eV": 1.99, "density_g_per_cm3": 3.96, "volume_Å3_per_atom": 19.15, "magnetic_order": "none", "dimensions_of_bonding": 3, "is_polar": true, "nearest_neighbours_Å": {"B–S": 1.78, "Ag–S": 2.5}, "neighbours": {"Ag": "4 S at 2.50 to 2.63 Å and 2 Ag at 3.20 Å [AgS₄, with angles of 91 to 130°]", "B": "3 S (1 at 1.78, 1 at 1.85 and 1 at 1.87 Å)", "S1": "2 B at 1.85 and 1.87 Å (108° apart) and 1 Ag at 2.63 Å", "S2": "1 B at 1.78 Å and 3 Ag (1 at 2.50, 1 at 2.53 and 1 at 2.62 Å)"}, "lowest_mixture_of_other_formulas": [{"formula": "Ag3BS3", "space_group": "C2/c", "share_of_atoms": 0.583, "formation_energy_eV_per_atom": -0.27, "structure_is_by_analogy": true}, {"formula": "B2S3", "space_group": "Cm", "share_of_atoms": 0.417, "formation_energy_eV_per_atom": -0.5, "structure_is_from": "our own calculations"}], "energy_above_that_mixture_meV_per_atom": 66}, "notes_on_the_results": {"notes": ["Through its 4 S, Ag shares corners with 6 Ag (Ag–S–Ag 79 to 112°) and 5 B. Through its 3 S, B shares corners with 5 Ag and 2 B (B–S–B 108°).", "The crystal lies 72 meV per atom above another structure of this formula, one built by analogy with a form of NaBS₂, in space group R3c. That structure has a formation energy of −0.371 eV per atom and 21.3 Å³ per atom, and is listed with 24 atoms in its primitive cell. On its own mesh of k-points, that structure's gap is 2.3 eV in r²SCAN.", "No moments survive from a start with parallel spins.", "The band gap is indirect, from a point near k = (0, 0.45, 0.5) to a point near k = (0.04, 0.26, −0.45). At their nearest, the two edges' k-points lie 0.27 Å⁻¹ apart. The least direct gap lies at a point near k = (0.03, 0.33, −0.39). Here k is in the reciprocal axes of the conventional cell."]}, "run_times": {"relaxation_and_ground_state": ["The learned potential PET-MAD, first guess at the structure, which DFT may not use (8 atoms): 12 s on 4 vCPUs (AMD EPYC).", "r²SCAN single point, 2 runs (8 atoms): 14 s (60 k-points, spin-polarised) and 16 s (270 k-points) on 4 vCPUs (AMD EPYC).", "r²SCAN relaxation (8 atoms, 60 k-points, 10 steps): 28 s on 4 vCPUs (AMD EPYC).", "r²SCAN single point with band energies, 3 runs (8 atoms, 75 k-points): from 11 s (bands at 24 k-points) to 24 s (bands at 137 k-points) on 4 vCPUs (AMD EPYC), summing to 48 s.", "Together these used 7.9 vCPU-minutes."]}}